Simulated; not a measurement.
{"formula": "GdFe3(BO3)4", "space_group": "R32", "property": "the band gap in the modified Becke–Johnson potential, a semilocal stand-in for a hybrid", "method": {"name": "the mBJ potential, starting from the crystal as relaxed in r²SCAN+U (U = 2.5 eV on Fe)", "program": "VASP 6.6.1", "in_general": "Tran and Blaha's potential (2009) is made for gaps. It is self-consistent on the ground state's structure and magnetic order, without spin–orbit coupling. In our tests against measured gaps, it erred by 0.2 eV without bias for 29 common s–p semiconductors, where r²SCAN was 0.55 too low. mBJ averaged 0.7 too low for wide-gap insulators, 0.4 for empty d shells and 1.3 for copper(I). Open d shells can be far off. VASP gives the potential and its levels, and our own scripts find the band edges."}, "values": {"band_gap_in_mBJ_in_eV": null, "excess_of_the_least_direct_gap_over_the_band_gap_in_mBJ_in_eV": null}, "structure": {"cell": {"a": 9.578, "c": 7.6}, "sites": [["Gd", "3a", 0, 0, 0], ["Fe", "9d", 0.5488, 0, 0], ["B", "3b", 0, 0, 0.5], ["B", "9e", 0.4489, 0, 0.5], ["O", "9e", 0.5923, 0, 0.5], ["O", "9e", 0.8562, 0, 0.5], ["O", "18f", 0.0237, 0.2112, 0.1826]], "relaxed_in": "r²SCAN+U (U = 2.5 eV on Fe)", "starting_structure": "a measured one from the Crystallography Open Database"}, "notes_on_the_results": {"notes": ["Band gap in mBJ, by VASP, on the structure and in the magnetic order that r²SCAN+U gave: not settled, since the electrons did not reach self-consistency. VASP's last run ended with a residual of 1.27 in the density, where under 0.02 is needed."]}, "run_times": {"this_calculation": ["VASP, mBJ ground state and band-edge search, including its r²SCAN start, with its SCF unconverged (40 atoms, 3×3×3 k-mesh, spin-polarised): 86 min on 16 vCPUs (AMD EPYC)."]}}